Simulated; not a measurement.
{"formula": "RuSi", "space_group": "P2_13", "property": "core-level shift in X-ray photoemission", "of": {"line": "Si 2p", "reference": "silicon, in space group 227"}, "method": {"name": "r²SCAN without spin–orbit coupling, with a core electron taken out of one atom in a supercell of 64 atoms, and the valence electrons relaxed (ΔSCF). Our own script subtracts the reference crystal's result", "program": "VASP 6.6.1, with our DFT code and pydefect 0.10.1 for a charged supercell's images", "known_error": "In our tests on 31 lines of mostly covalent crystals with a gap and no oxygen or halogen, it missed the measured shifts by 0.3 eV on average, usually too high, and by about 0.9 in diamond, AlN and ZnS, while in ionic oxides most shifts were about 1 eV too high."}, "notes": ["The hole leaves the supercell charged. The screening part includes a correction of +0.06 eV for its periodic images, with the electrons' permittivity of 34.2 that our DFT code gives in r²SCAN.", "Counted from the valence band's top, as the known error's measurements of such crystals are too, a shift tells as much of that top as of the atom's charge. Counted from the Fermi level, as most spectra are, the line would lie higher by up to that top's real distance from the conduction band. The top is r²SCAN's, whose error differs between kinds of state, so a small shift between two crystals with unlike tops may be the functional's.", "The reference is counted from its valence band's top, so the shift is higher than it would be from its Fermi level, by up to its gap. The reference's hole is corrected for its periodic images, and that is subtracted with it.", "A positive shift is a higher binding energy than the reference's. The initial-state part is from the level's depth in the ground state, and the screening part is positive where the hole is screened less well than in the reference. Satellites, vibrations and surfaces are left out.", "The level's depth is from the crystal's own cell, and the screening part from two runs of the supercell with the same settings, with the hole and without. There the hole's atom is a species of its own, and the others may have softer PAW files.", "The reference was calculated at its measured structure.", "The remaining notes are on the crystal's structure and ground state.", "In an intermetallic compound, boride, carbide or silicide of a transition metal, the gap in r²SCAN can be too wide as well as too narrow."], "structure": {"cell": {"a": 4.705}, "sites": [["Ru", "4a", 0.1207, 0.1207, 0.1207], ["Si", "4a", 0.4125, 0.4125, 0.4125]], "relaxed_in": "r²SCAN", "starting_structure": "a calculated one from the Materials Project"}, "values": {"binding_energy_from_the_valence_band_top_eV": 99.59, "binding_energy_shift_eV": 0.8, "initial_state_part_eV": 0.9, "screening_part_eV": -0.1, "counted_from": "the valence band's top", "reference_counted_from": "the valence band's top"}, "ground_state": {"method": "r²SCAN", "program": "our DFT code", "energy_above_hull_meV_per_atom": 0, "magnetic_order": "none"}, "run_times": {"this_property": ["Our DFT code, r²SCAN DFPT permittivity and Born charges with their ground state (8 atoms, 432 k-points, 1,024-point k-mesh for the density and further k-points of its own for the field's response): 25 s on 16 vCPUs (AMD EPYC).", "Our DFT code, r²SCAN DFPT permittivity and Born charges with their ground state (2 atoms, 9×9×9 k-mesh, 9×9×9 k-mesh for the density and further k-points of its own for the field's response): 3 s on 4 vCPUs (AMD EPYC).", "pydefect, image-charge correction, 2 runs: 2 s each on 4 vCPUs (AMD EPYC).", "Its runs, timed or not, include those on its reference."]}}